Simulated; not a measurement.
{"formula": "Dy2Fe14Al3", "space_group": "R-3m", "property": "plasma frequency and Fermi velocity", "method": {"name": "r²SCAN", "program": "Our DFT code and BoltzTraP2 26.3.1", "known_error": "In our tests on 28 metals, its plasma frequencies missed the measured ones by 13% in the median and were mostly too high, most of all in the magnets Fe and FeSn, at 1.7 and 2.6 times the measured."}, "notes": ["BoltzTraP2 interpolated the bands from 1794 irreducible k-points. The sums over the Fermi surface are at 300 K, without spin–orbit coupling. The plasma frequency is Drude's, unscreened. All electrons are taken to have one mean free path λ, which isn't calculated. Correlations that make electrons heavier are left out.", "These are the figures of the magnetic order that is given, and can change much with that order.", "The remaining notes are on the crystal's structure and ground state.", "Dy is calculated as trivalent, with its 4f electrons held in the core, so their moment and levels are left out. Its PAW file is pslibrary's, regenerated with an added f projector that was set by agreement with VASP.", "r²SCAN puts the magnetic metals Cr, Fe and Co too low in energy beside many of their compounds, so one that has been made can seem unstable, most of all where that element is among its competing phases.", "r²SCAN can give a metal moments that are too large, or that the real one lacks, and can choose the wrong order."], "values": {"plasma_frequency_eV": 2.9, "rms_fermi_velocity_1e5_m_per_s": 2.26, "resistivity_times_mean_free_path_1e-16_ohm_m2": 20.3, "lowest_plasma_frequency_eV": 2.85, "highest_plasma_frequency_eV": 2.98, "resistivity_times_mean_free_path_along_best_axis_1e-16_ohm_m2": 20.1, "resistivity_times_mean_free_path_along_worst_axis_1e-16_ohm_m2": 20.7, "spin_polarisation_of_current_percent": 76}, "structure": {"cell": {"a": 8.519, "c": 12.78}, "sites": [["Dy", "6c", 0, 0, 0.3484], ["Fe", "6c", 0, 0, 0.0937], ["Fe", "18f", 0.2947, 0, 0], ["Fe", "18h", 0.1658, 0.8342, 0.4938], ["Al", "9d", 0.5, 0, 0.5]], "relaxed_in": "r²SCAN", "starting_structure": "a calculated one from the Materials Project"}, "ground_state": {"method": "r²SCAN", "program": "our DFT code", "energy_above_hull_meV_per_atom": 86, "magnetic_order_without_4f_moments": "ferromagnetic"}, "notes_on_the_results": {"notes": ["The plasma frequency is 2.85 eV in the ab plane and 2.98 along c, with a root mean square of 2.90.", "The resistivity times λ is 20.1 × 10⁻¹⁶ Ω m² in the ab plane and 20.7 along c, with a harmonic mean of 20.3.", "The mean plasma frequency is 2.72 eV for the majority spin and 1.00 eV for the minority spin, which add in squares. In these sums the two spins have 0.16 and 0.72 states per eV and atom, with root-mean-square velocities of 4.93 and 0.86 × 10⁵ m/s. With one relaxation time, the current's spin polarisation is 76%, in favour of the majority spin."]}, "run_times": {"this_property": ["Our DFT code, r²SCAN single point with band energies, 22 runs (19 atoms, 400 k-points, spin-polarised): from 27 s (bands at 44 k-points) to 1.8 min (bands at 160 k-points) on 16 vCPUs (AMD EPYC), summing to 26 min.", "BoltzTraP2, band interpolation and Boltzmann transport, 5 runs (19 atoms, 20 bands): from 5 s (98 irreducible k-points) to 28 s (1,794 irreducible k-points) on 4 vCPUs (Intel Xeon), summing to 62 s.", "Together these used 7.0 vCPU-hours."]}}